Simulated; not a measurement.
{"property": "capture of carriers at a defect's level", "host": "wurtzite ZnO", "formula": "ZnO", "space_group": "P6_3mc", "defect": "Si on a site of Zn next to Sn on a site of Zn", "symbol": "Si_Zn–Sn_Zn", "level": "(+3/+2)", "series": ["Capture at the levels of Si_Zn–Sn_Zn in wurtzite ZnO", "Capture at the (+3/+2) level of Si_Zn in wurtzite ZnO, alone and with a neighbouring defect", "Capture at the (+3/+2) level of Sn_Zn in wurtzite ZnO, alone and with a neighbouring defect"], "method": "Every value is calculated by DFT, and not measured, in our plane-wave PAW DFT code. Each is under its method's name: the screened hybrid HSE06; DD-r²SCAN, which is r²SCAN with a share of 1/ε∞ = 0.229 of unscreened exact exchange; the middle-range hybrid HISS; or plain r²SCAN, whose gap is too narrow. The cell has 140 sites, on r²SCAN's lattice, with one mean-value k-point and smooth cutoffs centred on 510 eV (HSE06 and HISS) and 540 eV (DD-r²SCAN and r²SCAN). Each charge's start came from a search of many sites, shapes and spins in r²SCAN and HSE06, on an earlier build. HSE06 relaxed those starts. To find two states that a downhill path joins, one charge's structure is then given the other charge and relaxed. Each method relaxed both states at those spins, and followed each along the line through the minima, with closed shells kept unpolarised. Lower electronic states were searched for at both minima's structures, and not at the other points. The points take a looser SCF tolerance than the default, which moved a test's energy by under 0.2 meV. Where the carrier leaves its orbital on the defect, the difference of the two curves is extended as a straight line. Levels have Kumagai and Oba's correction (Phys. Rev. B 89, 195205), and count from that method's own band edges. The ions beyond the cell are added, as a second vibration that a point charge displaces, to the relaxation energies, Huang–Rhys factors, light, barriers and cross-sections. Cross-sections follow Alkauskas, Yan and Van de Walle (Phys. Rev. B 90, 075202), on each method's anharmonic curves. All take HSE06's electron–phonon coupling with the bands within 26 meV of the edge, uncorrected for the cell's charge, and a point charge's Sommerfeld factor at HSE06's harmonic mean mass. That analysis is by our own code. There is no spin–orbit coupling, dispersion term, vibrational entropy or narrowing of the gap by vibrations.", "lab_check": {"result": "This kind missed most of the marks that were set before it was compared with measurements. Only its levels passed. The figures are HSE06's, mostly for Si, Ge and GaN, and no gate oxide or silicon nitride was checked.", "levels": "Passed in HSE06 and DD-r²SCAN, and missed in the other two. 55 of 57 were found, and missed by 0.13 eV on average (10% of the gap), and by up to 0.67. DD-r²SCAN's missed by 0.13, HISS's by 0.18 and r²SCAN's by 0.28. Differences within a host missed by 0.14 eV, which is 90% of their mean size, though those over 0.2 eV had the right sign in 93% of pairs. The only three in oxides (Ga₂O₃ and ZnO) were all about 0.4 eV too shallow (34 to 71% of their depth). HSE06's gaps of GaN and AlN are 8% too narrow, and the other hybrids' 5 to 16% too wide. Oxides' gaps may be further off.", "relaxation_energies": "Missed. 20 were too large by 0.17 eV on average (53% of the measured mean), as an offset and not a factor, and the other hybrids' were larger still. In GaN about 0.07 eV of that comes from how the measured ones are defined. Changes within a host were good to 28%, and those over 0.1 eV had the right sign in 96% of pairs. Ten phonon energies were 37% too low, largely as they leave out the ions beyond the cell.", "light": "Missed. All 16 energies were too low, by 0.45 eV on average (17%; DD-r²SCAN's missed by 12% and HISS's by 11%) and by up to 1.3 in ZnO, though changes over 0.2 eV within a host all had the right sign. Ten widths in GaN were within 11% on average, but their order was unreliable.", "cross_sections": "Missed badly. 30 of 44 got a value. The 16 that release under three times their relaxation energy were off by a median factor of 10, and by up to 10⁵. The other 14 were off by a median factor of about 6,000, and by up to 10¹⁰ or more, nearly all too low, as were all 7 at attractive centres.", "barriers": "Missed. The cross-sections' own had a value for only 11, which missed by 0.02 eV on average, or as much as their size. Of the 16 classical barriers on the curves, 8 were under 0.1 eV, and the rest were 0.12 to 2.3 eV. So a high barrier or a small cross-section here doesn't show that the real capture is slow."}, "known_error": "A random sample, of 69 levels of 25 defects, was repeated in HSE06 in a cell about twice as large, at one k-point. In gaps over 2 eV the levels moved by 0.3% of the gap on average, the relaxation energies by 1.5% of their mean and the barriers by 5% of theirs. In narrower gaps those were 1.3%, 7% and 27%, the last mostly in a few cases. Cross-sections typically moved under twofold, but at worst by over 10⁵ (in Ge). By the later, fuller set of those repeats, about one in nine distances between the minima, and one in seven Huang–Rhys factors, moved by 10% or more. Searching 26 crossings in all coordinates changed their barriers by about 20% of their mean, and lowered 5 by over 0.1 eV. In a small cell, VASP's HSE06 repeated 172 sums of the two relaxation energies to 0.3% of their mean in the wider gaps, and to 0.5% in the narrower. In one more it ended in another electronic state, and was 55% higher. A barrier that rests on an extended curve is rough. Searching 61 defects again, with three times the random moves, found a lower state at 7 of their 183 stable charges (4%).", "definitions": "Q is the mass-weighted distance along the straight line from the higher charge's minimum (x = 0) to the lower's (x = 1). A charge's relaxation energy is its energy at the other's structure above its own minimum. Its phonon energy is from the cell's curvature along Q about that minimum, and its Huang–Rhys factor counts the phonons in its relaxation. A barrier on the curves is the least classical energy at which the two states meet, with the carrier at its band's edge. Tunnelling or a crossing off the line can make a real activation energy far lower, and a repulsive centre's field adds to it. Marcus's is (released − λ)²/4λ, for the mean relaxation energy λ, where the two are within twofold. A capture is inverted if it releases more than the final charge's relaxation energy. Light's energies are vertical ones, between the level and that band's edge. They're given where they lie in the gap and both charges keep the carrier on the defect, and don't show that it glows. A width is at half height, for a Gaussian. It takes one vibration along the line for all those in the cell, and so is narrower than they would give wherever soft and stiff ones both take part. A cross-section is for direct capture by many phonons alone, into one final structure, and is the coefficient over √(3kT/m), with the density-of-states mass. It leaves out capture through excited or hydrogen-like states, other vibrations, Auger capture and light, so a real one can be far larger. The carrier is taken to be in its band, though many oxides trap holes by themselves. A host's atom between the sites, with an empty site beside it, has sometimes just swung aside by about 1 Å, with its bonds whole. A small v is a vacancy.", "notes_with_values_in_HSE06_unless_they_name_another_method": ["Some of these results are doubtful; see the notes after them."], "band_gap_eV": {"HSE06": 2.54, "DD-r²SCAN": 3.35, "HISS": 3.46, "r²SCAN": 1.26}, "level_above_valence_band_eV": {"HSE06": 1.3, "DD-r²SCAN": 1.76, "HISS": 1.85, "r²SCAN": 0.42}, "distance_between_the_minima_u½Å": {"HSE06": 2.92, "DD-r²SCAN": 2.98, "HISS": 2.97, "r²SCAN": 2.87}, "longest_move_of_an_atom_Å": {"HSE06": 0.37, "DD-r²SCAN": 0.42, "HISS": 0.43, "r²SCAN": 0.35}, "part_of_each_relaxation_energy_from_ions_beyond_the_cell_eV": 0.21, "states": [{"charge": 3, "net_spin_μB": 1, "structure_in_HSE06": "One Sn lies on a 4-fold site of Zn, with 4 O at 2.01 to 2.22 Å. One Si lies on a 4-fold site of Zn, with 4 O at 1.64 to 1.66 Å. Those two atoms are 3.35 Å apart.", "relaxation_energy_eV": {"HSE06": 0.94, "DD-r²SCAN": 1.02, "HISS": 1.12, "r²SCAN": 0.76}, "phonon_energy_meV": {"HSE06": 27, "DD-r²SCAN": 29, "HISS": 30, "r²SCAN": 23}, "Huang_Rhys_factor": {"HSE06": 30.0, "DD-r²SCAN": 31.0, "HISS": 33.0, "r²SCAN": 27.0}}, {"charge": 2, "net_spin_μB": 0, "structure_in_HSE06": "One Sn lies on a 4-fold site of Zn, with 4 O at 2.09 to 2.57 Å. One Si lies on a 4-fold site of Zn, with 4 O at 1.62 to 1.67 Å. Those two atoms are 3.46 Å apart.", "relaxation_energy_eV": {"HSE06": 0.71, "DD-r²SCAN": 0.81, "HISS": 0.94, "r²SCAN": 0.54}, "phonon_energy_meV": {"HSE06": 26, "DD-r²SCAN": 27, "HISS": 29, "r²SCAN": 23}, "Huang_Rhys_factor": {"HSE06": 23.0, "DD-r²SCAN": 25.0, "HISS": 28.0, "r²SCAN": 18.0}}], "electron_capture": {"reaction": "Si_Zn–Sn_Zn(+3) + e⁻ → Si_Zn–Sn_Zn(+2)", "centre": "attractive", "energy_released_eV": {"HSE06": 1.24, "DD-r²SCAN": 1.59, "HISS": 1.61, "r²SCAN": 0.84}, "barrier_rests_on_an_extended_curve_in": "HSE06, DD-r²SCAN, HISS and r²SCAN", "barrier_on_the_curves_eV": {"DD-r²SCAN": "0.2 to 0.3, by where the extension begins", "r²SCAN": 0.07}, "Marcus's_barrier_eV": {"HSE06": 0.05, "DD-r²SCAN": 0.12, "HISS": 0.08, "r²SCAN": 0.01}, "emitted_light_eV": {"HSE06": 0.53, "DD-r²SCAN": 0.78, "HISS": 0.67, "r²SCAN": 0.3}, "its_width_at_0_K_eV": {"HSE06": 0.33, "DD-r²SCAN": 0.35, "HISS": 0.37}, "absorbed_light_that_frees_the_carrier_eV": {"HSE06": 2.18, "DD-r²SCAN": 2.61, "HISS": 2.73}, "doubts_on_the_cross_section": "A value over 1.7e-13 cm² passes what s-wave scattering allows at 300 K, so it only shows that the capture is very fast.", "direct_multiphonon_cross_section_at_300_K_cm²": {"HSE06": 3.3e-13, "HISS": 9.6e-14, "r²SCAN": 3.2e-12}, "its_range_among_the_hybrids_in_decades": 0.5, "in_HSE06": {"coupling_eV_per_u½Å": 0.2, "coupling_taken_at": "Si_Zn–Sn_Zn(+2)", "Sommerfeld_factor_at_300_K": 27.0, "coefficient_at_300_K_cm³_per_s": 7.8e-06, "cross_section_cm²": {"150 K": 3.1e-13, "450 K": 4.5e-13}, "its_activation_energy_near_300_K_eV": 0.02}}, "hole_capture": {"reaction": "Si_Zn–Sn_Zn(+2) + h⁺ → Si_Zn–Sn_Zn(+3)", "centre": "repulsive", "energy_released_eV": {"HSE06": 1.3, "DD-r²SCAN": 1.76, "HISS": 1.85, "r²SCAN": 0.42}, "barrier_on_the_curves_eV": {"HSE06": 0.04, "r²SCAN": 0.04}, "Marcus's_barrier_eV": {"HSE06": 0.07, "DD-r²SCAN": 0.2, "HISS": 0.16, "r²SCAN": 0.02}, "emitted_light_eV": {"HSE06": 0.36, "DD-r²SCAN": 0.74, "HISS": 0.73}, "its_width_at_0_K_eV": {"DD-r²SCAN": 0.44, "HISS": 0.47}, "absorbed_light_that_frees_the_carrier_eV": {"HSE06": 2.02, "DD-r²SCAN": 2.57, "HISS": 2.79, "r²SCAN": 0.96}, "doubts_on_the_cross_section": "In HSE06 the curves cross close to the minimum at which the coupling was taken, where a coupling that is linear in the move vanishes, so the cross-section may be off tenfold or more, mostly by being too small. A point charge overstates the repulsion of so heavy or weakly screened a carrier.", "direct_multiphonon_cross_section_at_300_K_cm²": {"HSE06": 5.2e-22, "DD-r²SCAN": 5.6e-23, "HISS": 6.6e-23, "r²SCAN": 9.1e-22}, "its_range_among_the_hybrids_in_decades": 1.0, "in_HSE06": {"coupling_eV_per_u½Å": 0.016, "coupling_taken_at": "Si_Zn–Sn_Zn(+2)", "Sommerfeld_factor_at_300_K": 7.1e-06, "coefficient_at_300_K_cm³_per_s": 4.7e-15, "cross_section_cm²": {"150 K": 8.2e-24, "450 K": 3.7e-21}, "its_activation_energy_near_300_K_eV": 0.14}}, "agreement_between_methods": {"the_level_lies": {"in the gap's upper half": "HSE06, DD-r²SCAN and HISS", "in the gap's lower half": "r²SCAN"}, "the_lower_barrier_on_the_curves_is": {"the hole's": "HSE06 and HISS", "neither, within 0.05 eV or both too high": "r²SCAN"}, "the_electron's_capture_is": {"inverted": "HSE06, DD-r²SCAN, HISS and r²SCAN"}, "the_hole's_capture_is": {"inverted": "HSE06, DD-r²SCAN and HISS", "not inverted": "r²SCAN"}, "range_of_λ_among_the_hybrids_as_percent_of_its_mean": 22}, "atoms_in_HSE06": {"orbital_that_takes_the_carrier": "By Löwdin's projections at x = 0.5 and one k-point, which can make like atoms differ, it has 36% on Sn1 (mostly s), 11% on O6 (mostly p), 10% on O4 (mostly p) and 7% on O7 (mostly p), and 6% on the half of the atoms that is furthest from the defect.", "bonds_and_near_distances_that_change_most_Å_from_+3_to_+2": ["O4–Sn1 2.223 → 2.573", "Zn3–O4 2.214 → 2.061", "Zn2–O4 2.202 → 2.071", "O5–Sn1 2.014 → 2.097", "O1–Zn1 2.101 → 2.019", "O7–Sn1 2.034 → 2.114"], "columns": "atom | place at x = 0, in Å from the defect's middle | move to x = 1, in Å | moments at x = 0 and 1, in μB | Bader charges likewise", "nearest_atoms": ["Sn1 | -1.68 -0.07 -0.04 | -0.01 -0.09 0.02 | 0.31 0.00 | 1.99 1.51", "Si1 | 1.68 0.07 0.04 | 0.09 -0.05 -0.04 | 0.01 0.00 | 3.28 3.28", "O1 | 3.02 -0.71 -0.49 | 0.16 0.03 0.02 | 0.01 0.00 | -1.52 -1.52", "O2 | 1.60 1.63 -0.49 | 0.03 -0.04 -0.02 | 0.00 0.00 | -1.53 -1.53", "O3 | 1.59 0.06 1.70 | 0.02 -0.03 -0.04 | 0.00 0.00 | -1.52 -1.52", "O4 | 0.37 -0.77 -0.55 | 0.30 -0.17 -0.14 | 0.12 0.00 | -1.51 -1.56", "O5 | -1.67 1.87 -0.58 | -0.05 -0.01 0.01 | 0.06 0.00 | -1.30 -1.31", "O6 | -3.43 -0.90 -0.63 | -0.11 0.00 0.00 | 0.14 0.00 | -1.28 -1.32", "O7 | -1.67 0.07 1.99 | -0.07 0.03 0.09 | 0.08 0.00 | -1.30 -1.31", "Zn1 | 4.88 0.10 0.07 | 0.07 0.03 0.02 | 0.00 0.00 | 1.32 1.32", "Zn2 | -0.01 -2.85 0.04 | 0.01 0.09 -0.03 | 0.02 0.00 | 1.30 1.30", "Zn3 | 0.00 -0.90 -2.73 | 0.01 0.02 0.08 | 0.01 0.00 | 1.31 1.31"]}, "curves_in_HSE06": {"columns": "x | Q in u½Å | the cell's energy in eV above its own minimum, of Si_Zn–Sn_Zn(+3) | of Si_Zn–Sn_Zn(+2). Brackets mark a point that the curve leaves out, as one charge's electrons are changing their state there or before it, and a dash one that wasn't obtained.", "points": ["-1.58 | -4.61 | 2.689 | –", "-1.34 | -3.92 | 1.614 | (2.475)", "-0.92 | -2.70 | 0.618 | (1.424)", "-0.43 | -1.27 | 0.134 | (0.857)", "0.00 | 0.00 | 0.000 | 0.505", "0.25 | 0.73 | 0.047 | 0.316", "0.50 | 1.46 | 0.186 | 0.153", "0.75 | 2.19 | 0.417 | 0.041", "1.00 | 2.92 | 0.732 | 0.000", "1.47 | 4.30 | 1.529 | 0.158", "1.91 | 5.58 | 2.467 | 0.605", "2.38 | 6.95 | (3.495) | 1.400", "2.87 | 8.39 | – | 2.602"]}, "host_crystal": {"primitive_cell_Å": ["3.2354 0.0000 0.0000", "-1.6177 2.8020 0.0000", "0.0000 0.0000 5.2115"], "supercell_matrix": [[2, 4, -1], [1, -3, -1], [-4, -3, -1]], "nearest_image_Å": 12.4, "means_over_directions_in_r²SCAN": {"optical_permittivity": 4.36, "static_permittivity": 9.08, "mean_longitudinal_optical_phonon_meV": 70}, "masses_of_one_band_and_valley_in_HSE06": {"electron": {"density_of_states": 0.25, "harmonic_mean": 0.25}, "hole": {"density_of_states": 1.7, "harmonic_mean": 0.7}}}, "notes_on_the_results": {"notes_with_values_in_HSE06_unless_they_name_another_method": ["Si_Zn–Sn_Zn(+3) is never the lowest charge (a negative U), by at least 0.24 eV: +4 and +2 are equal at 1.49 eV from the valence band's edge.", "This Si_Zn–Sn_Zn(+2) lies 0.05 eV above the lowest that was found at that charge. The level between the two charges' lowest states is at 1.26 eV from the valence band's edge.", "In the search for starts this pair at +3 lay above its separated parts at every Fermi level, so there it isn't bound, and would last only while they can't move.", "When the lowest Si_Zn–Sn_Zn(+2) was given a hole, it relaxed to a state 0.06 eV above the lowest Si_Zn–Sn_Zn(+3)."]}, "run_times": ["HSE06 relaxation and search for lower electronic states in our DFT code, 4 runs (140 atoms): 21 to 30 s each on one H100.", "HSE06 in our DFT code: both charges' relaxations, the points of both curves, and the searches for lower electronic states (140 atoms): 144 s on one H100.", "HSE06 relaxation of the perfect supercell, and band edges in the primitive cell, in our DFT code (140 atoms): 13 s on one H200.", "HSE06 electron–phonon couplings with the band edges in our DFT code (140 atoms): 99 s on one H100.", "DD-r²SCAN in our DFT code: both charges' relaxations, the points of both curves, and the searches for lower electronic states (140 atoms): 218 s on one H100.", "DD-r²SCAN relaxation of the perfect supercell, and band edges in the primitive cell, in our DFT code (140 atoms): 17 s on one H200.", "HISS in our DFT code: both charges' relaxations, the points of both curves, and the searches for lower electronic states (140 atoms): 249 s on one H100.", "HISS relaxation of the perfect supercell, and band edges in the primitive cell, in our DFT code (140 atoms): 26 s on one H200.", "r²SCAN in our DFT code: both charges' relaxations, the points of both curves, and the searches for lower electronic states (140 atoms): 685 s on 32 vCPUs (AMD EPYC 9755).", "r²SCAN relaxation of the perfect supercell, and band edges in the primitive cell, in our DFT code (140 atoms): 12 s on 32 vCPUs (AMD EPYC)."]}